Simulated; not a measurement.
{"formula": "Sc5Si3", "space_group": "P6_3/mcm", "property": "optical response and colour of a metal", "method": {"name": "r²SCAN", "program": "dft", "known_error": "In our tests on 21 metals, its reflectance near 633 nm missed the measured one by 4 percentage points in the median, but by 19 to 28 in copper, TiN and AuAl₂, and in an earlier test by 38 in VN."}, "notes": ["The spectrum is that of independent particles, without local fields or spin–orbit coupling. The free electrons' damping isn't calculated, but taken as 0.1 eV. The transitions between bands are smeared by 0.1 eV, and their lifetimes, which would smooth peaks and dips, are left out.", "A reflectance is a flat surface's at normal incidence, and the colour is that of its mirror reflection in daylight. They and ε are means over polarisations. The film is free-standing and has that mean ε, and the sunlight is AM1.5G. The sphere is far smaller than the wavelength, and a value for a range is a mean over photon energy.", "The lowest plasmon is taken as the first energy at which ε₁ rises through zero with an ε₂ under 2, or under 5 if that zero is sharp. The strongest peak of energy loss can lie far higher. Over 8 eV ε₁ often grazes zero, so the plasmon can be many eV wide, and another zero could have counted. Its energy hasn't been tested against measurement."], "caution": "The crystal's structure or ground state is in some doubt; see the notes after the results.", "structure": {"cell": {"a": 7.888, "c": 5.834}, "sites": [["Sc", "4d", "1/3", "2/3", 0], ["Sc", "6g", 0.242, 0, 0.25], ["Si", "6g", 0.6057, 0, 0.25]], "relaxed_in": "r²SCAN", "starting_structure": "a calculated one from the Materials Project"}, "values": {"unscreened_plasma_energy_of_free_electrons_eV": 1.87, "least_unscreened_plasma_energy_over_polarisations_eV": 1.79, "polarisation_of_plasmon_and_onset": "none, as they are those of the mean ε", "lowest_plasmon_eV": 15.49, "interband_onset_eV": null, "reflectance_percent": {"450 nm": 47, "550 nm": 54, "633 nm": 51, "650 nm": 51}, "permittivity_at_633_nm": {"ε1": 4.4, "ε2": 20}, "interband_ε2": {"0.5 eV": 29, "0.75 eV": 21, "1 eV": 22, "1.25 eV": 20, "1.5 eV": 25, "2 eV": 20, "3 eV": 12, "5 eV": 8.4}, "colour_CIELAB": {"L*": 77, "a*": -2, "b*": 5, "C*": 5}, "sunlight_absorbed_by_an_opaque_piece_percent": 49, "daylight_through_a_10_nm_film_percent": 24, "width_of_hyperbolic_range_eV": 0.0, "absorption_of_a_small_sphere_in_water_um2_per_um3": {"400 to 700 nm": 16, "700 to 1350 nm": 4.5}, "mean_interband_ε2_from_800_to_2500_nm": 22}, "ground_state": {"method": "r²SCAN", "program": "dft", "energy_above_hull_meV_per_atom": 0, "magnetic_order": "none"}, "notes_on_the_results": {"notes": ["The free electrons' plasma energy is 1.87 eV (1.9 across c and 1.8 along c). The mean ε₁ first rises through zero at 0.39 eV, but with an ε₂ of 40 that is too damped to count as a plasmon. The lowest zero that is sharp, or has little loss, is the plasmon at 15.49 eV.", "Up to 8 eV, the mean ε₂ of the transitions between bands has local peaks of 25 at 1.5 eV and 10 at 5.6 eV. It is already over 1 at 0.3 eV, the lowest energy that is looked at, so no onset is given. A clear window, in which it stays under 1 just above the plasmon, is looked for only where the plasmon lies under 5 eV.", "Between 0.5 and 5 eV, a small sphere of it in water absorbs with its most prominent peak at 3.40 eV, where its cross-section for each volume is 38 μm² per μm³ and ε is −2.5 + 7.5i for the polarisation that absorbs most. By 5 eV that cross-section has risen further, to 49. The sphere's plasmon needs ε₁ near −3.5 and a small ε₂.", "From 2.41 eV to 2.84 eV, ε₁ is negative for one polarisation and positive for another, and that is the widest of several such stretches. But to count as hyperbolic it has to be larger in size than ε₂ in both, and no such range is 0.05 eV wide. Within that stretch it comes nearest at 2.60 eV, where ε is 3.0 + 12i across c and −3.9 + 15i along c.", "The remaining notes are on the crystal's structure and ground state.", "Learned potentials relaxed some other structures of this formula and put them higher, and DFT didn't calculate them, so one may still be lower."]}, "run_times": {"this_property": ["r²SCAN single point with independent-particle optics (16 atoms, 288 k-points, 141 empty bands): 25 min on 4 vCPUs (AMD EPYC)."]}}